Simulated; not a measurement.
{"formula": "Re4Xe3O10F14", "space_group": "P-1", "property": "relaxed structure and formation energy", "method": {"name": "r²SCAN+rVV10", "program": "dft", "known_error": "On crystals of molecules or chains in our tests, it missed measured formation enthalpies by 0.07 eV per atom and volumes by 3% on average; but in 131 F-rich crystals, r²SCAN+rVV10, mostly without a U, made every volume smaller than the measured one, by 6% on average. Its competing phases and elements may have used any of our builds. Put on one zero, their energies agreed within 0.13 meV per atom in nine of ten, but about one magnetic run in fifty ended in another state."}, "notes": ["A learned potential took the relaxation's first steps, and DFT finished it. No distortion of lower symmetry was looked for, except any that an order of spins or orbitals brings, so the crystal may be unstable against one.", "The values with spin–orbit coupling rest on a further run, with no atom moved. All the others leave it out.", "The hull is built from a list of measured and predicted phases of these elements, in the same method. Most of those were relaxed by a learned potential and then loosely by DFT, which in a few left the potential's cell as it was.", "In our tests the cohesive energies of 22 transition metals missed by 0.4 eV per atom on average, and a compound carries its elements' errors in proportion.", "The cohesive energy is relative to free atoms, and not to free molecules.", "A label such as Re1 counts that element's sites, in the structure's order.", "Our list of phases has no other structure of this formula, so none was compared.", "In a crystal of molecules, the gap in r²SCAN+rVV10 was typically 35 to 45% narrower than by G₀W₀ in our tests."], "structure": {"cell": {"a": 7.673, "b": 8.111, "c": 9.865, "alpha": 90.45, "beta": 71.07, "gamma": 61.31}, "sites": [["Re", "2i", 0.0245, 0.4883, 0.2559], ["Re", "2i", 0.438, 0.8174, 0.2064], ["Xe", "1a", 0, 0, 0], ["Xe", "2i", 0.3371, 0.8383, 0.6305], ["O", "2i", 0.0929, 0.3207, 0.1151], ["O", "2i", 0.175, 0.9829, 0.2612], ["O", "2i", 0.2248, 0.3787, 0.3165], ["O", "2i", 0.2523, 0.7676, 0.8222], ["O", "2i", 0.4894, 0.7082, 0.0411], ["F", "2i", 0.1207, 0.6282, 0.1379], ["F", "2i", 0.1419, 0.2722, 0.6092], ["F", "2i", 0.1729, 0.5609, 0.612], ["F", "2i", 0.2532, 0.35, 0.812], ["F", "2i", 0.4067, 0.6371, 0.3097], ["F", "2i", 0.4353, 0.9136, 0.3999], ["F", "2i", 0.4623, 0.0179, 0.8571]], "relaxed_in": "r²SCAN+rVV10", "before_relaxation": {"source": "a calculated one from the Materials Project", "space_group": "P-1", "cell": {"a": 8.052, "b": 8.486, "c": 10.429, "alpha": 88.13, "beta": 69.04, "gamma": 61.74}, "sites": [["Re", "2i", 0.0129, 0.4983, 0.2567], ["Re", "2i", 0.4392, 0.816, 0.214], ["Xe", "1a", 0, 0, 0], ["Xe", "2i", 0.3449, 0.8325, 0.6362], ["O", "2i", 0.0743, 0.3335, 0.1291], ["O", "2i", 0.1834, 0.968, 0.2622], ["O", "2i", 0.2067, 0.3919, 0.3137], ["O", "2i", 0.2626, 0.772, 0.8339], ["O", "2i", 0.4984, 0.7097, 0.055], ["F", "2i", 0.1181, 0.6252, 0.1316], ["F", "2i", 0.136, 0.2717, 0.6182], ["F", "2i", 0.1838, 0.5473, 0.6092], ["F", "2i", 0.2593, 0.3387, 0.8053], ["F", "2i", 0.4072, 0.6368, 0.3143], ["F", "2i", 0.4263, 0.9069, 0.4024], ["F", "2i", 0.4704, 0.0167, 0.8505]]}}, "values": {"formation_energy_eV_per_atom": -1.656, "energy_above_hull_meV_per_atom": 136, "cohesive_energy_eV_per_atom": 4.01, "band_gap_eV": 2.07, "gap_is_direct": true, "least_direct_gap_eV": 2.07, "density_g_per_cm3": 5.2, "volume_Å3_per_atom": 16.11, "magnetic_order": "none", "formation_energy_with_spin_orbit_eV_per_atom": -1.65, "band_gap_with_spin_orbit_eV": 2.04, "least_direct_gap_with_spin_orbit_eV": 2.04, "dimensions_of_bonding": 0, "is_polar": false, "nearest_neighbours_Å": {"Re–O": 1.67, "Re–F": 1.85, "Xe–O": 1.98}, "neighbours": {"Re1": "2 O at 1.67 and 1.69 Å and 4 F (2 at 1.86, 1 at 1.91 and 1 at 2.23 Å) [ReO₂F₄ octahedron, uneven bonds, angles 77 to 103°]", "Re2": "2 O at 1.68 and 1.69 Å and 4 F at 1.85 to 2.05 Å [ReO₂F₄ octahedron, uneven bonds, angles 77 to 102°]", "Xe1": "2 O at 2.15 Å (180° apart)", "Xe2": "1 O at 1.98 Å and 1 F at 2.34 Å (O–Xe–F 178°)", "O1, O2, O3 and O5": "1 Re at 1.67 to 1.69 Å", "O4": "2 Xe at 1.98 and 2.15 Å (116° apart)", "F1, F2, F3, F5 and F7": "1 Re at 1.85 to 1.91 Å", "F4": "2 Re at 2.03 and 2.23 Å (159° apart)", "F6": "1 Re at 2.05 Å and 1 Xe at 2.34 Å (Re–F–Xe 131°)"}, "lowest_mixture_of_other_formulas": [{"formula": "ReO2F3", "space_group": "P2_1/c", "share_of_atoms": 0.581, "formation_energy_eV_per_atom": -2.163, "structure_is_from": "the Materials Project"}, {"formula": "ReOF5", "space_group": "Pnma", "share_of_atoms": 0.226, "formation_energy_eV_per_atom": -2.273, "structure_is_by_analogy": true}, {"formula": "O2", "space_group": "C2/m", "share_of_atoms": 0.097, "formation_energy_eV_per_atom": -0.068, "structure_is_from": "the Materials Project"}, {"formula": "Xe", "space_group": "P6_3/mmc", "share_of_atoms": 0.097, "formation_energy_eV_per_atom": -0.171, "structure_is_from": "the Materials Project"}], "energy_above_that_mixture_meV_per_atom": 136}, "notes_on_the_results": {"notes": ["Through its 2 O and 4 F, each Re shares a corner with 1 Re (Re–F–Re 159°). That count leaves out Xe.", "The strongest bonds, judged by their lengths, form separate Re₄Xe₃O₁₀F₁₄ groups, and the shortest contact between those is O–F at 2.86 Å.", "The formation energy is relative to hcp Re, Xe atoms, O₂ molecules and F₂ molecules.", "No moments survive from a start with parallel spins.", "The band gap is direct, at the zone-boundary point k = (0.5, 0, 0). The valence bands are as high at the zone-boundary point k = (0, 0, 0.5), to within 0.01 eV. Here k is in the reciprocal axes of the conventional cell.", "The relaxed crystal is itself among the listed phases, one from the Materials Project, and the Materials Project or the COD lists a sample in its space group."]}, "run_times": {"relaxation_and_ground_state": ["The learned potential PET-MAD, first guess at the structure, which DFT may not use (31 atoms): 16 s on 4 vCPUs (AMD EPYC).", "r²SCAN+rVV10 single point, 2 runs (31 atoms): 12 s (18 k-points) and 47 s (3×3×3 k-mesh, spin-polarised) on 16 vCPUs (Intel Xeon).", "r²SCAN+rVV10 relaxation, 2 runs (31 atoms): 18 s (80 k-points, 2 steps) and 48 s (3×3×3 k-mesh, 10 steps) on 16 vCPUs.", "r²SCAN+rVV10 single point with band energies, 2 runs (31 atoms, 3×3×3 k-mesh): 28 s (bands at 31 k-points) and 43 s (bands at 93 k-points) on 16 vCPUs (Intel Xeon).", "r²SCAN+rVV10+SOC single point with band energies (31 atoms, 18 k-points, bands at 13 k-points): 28 s on 16 vCPUs (AMD EPYC).", "Together these used 61 vCPU-minutes."]}}